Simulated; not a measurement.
{"film": "amorphous Sn–Zn oxide (Sn:Zn = 1:2)", "defect": "one added H", "method": "Plane-wave PAW DFT in our DFT code, at the one k-point (¼, ¼, ¼) and at the film's own fixed lattice. r²SCAN found the structures, with the middle of a smooth cutoff at 330 eV in the searches and then at 540 eV. HSE06, DD-PBE0 and HISS are single points at those structures, at 510 eV. DD-PBE0 has 1/ε∞ = 0.269 of exact exchange, by the film's calculated ε∞, and HISS is a double range-separated hybrid. An even number of electrons was relaxed without spin, and then tested for a lower magnetic state in r²SCAN, but in the hybrids only at saddles with a narrow gap. \"HSE06, relaxed\" is no single point, but has each structure converged again in HSE06. At each charge DFT relaxed starting structures about the site, and for a full shell that stayed there a learned potential proposed more. The lowest form at the site was taken, which needn't be the lowest in the cell. Where hops were searched, it then settled, step by step, into any lower minimum that it reaches with its electrons kept, either over less than 0.2 eV or, if that minimum is no hop away, by a way no higher than its lowest hop. Values are for the settled form unless they say otherwise. H was searched throughout one sphere, of radius 3.5 Å about an O, so its forms lie at different places. At +1 it's a hydroxyl. At −1 it was searched as H⁻ on metal, and separately as a hydroxyl beside two electrons that metals trap within 4.2 Å of the H, and a level takes the lower of those in each method unless it says otherwise. That second search mostly began by drawing two metals together as the O between them made way, or by making room for a lone pair on any Sn, Sb or Ge. It had no learned potential, hops or settling, so how fast its form arises is unknown, and charge 0 wasn't started from it. A formation energy has the Fermi level at the conduction edge, counts O from ½O₂ and H from ½H₂ at rest, and has Kumagai and Oba's correction for a charge's images. A level (q/q′) is the Fermi level at which those charges tie. Levels are counted from the same method's conduction edge in the perfect cell, with its atoms at rest, so a negative one is in the gap and a positive one in the band. A hop moves an O or H by over 1.5 Å to another site, or changes what an H is bonded to. It keeps any trapped electrons at every minimum and saddle on its way, and in r²SCAN has a barrier back of at least 0.15 eV. Its barrier is r²SCAN's highest saddle over the start, with no zero-point energy or correction for images. Where it has several, those within 0.1 eV of that one were tested too, and some lower ones, as where its prefactor is large. Its rate adds the waiting time over any of them that lengthens the wait by a quarter or more in some method. An untested one may still be the slowest. A rate is along that one way, and counts no time in any minimum but the start. A hop's end may fall further. A single hop may be undone, so these aren't the activation energies of diffusion. Rates are from harmonic transition-state theory with quantum modes and no thermal expansion, times Skodje and Truhlar's tunnelling factor for a parabolic barrier. A prefactor is one saddle's rate divided by exp(−barrier/kT), so it includes the zero-point energy, which the barrier leaves out. Every method's rate has r²SCAN's prefactor, in which any other mode within 15 cm⁻¹ of zero counts as 15. A site that has no such form, as one that traps nothing, has no value. A hop is a site's lowest of its sort in r²SCAN, even where the defect would sooner ionise. A site has no value where none of that sort was converged, and may have none where its search suggests a lower one, so those that have one needn't be typical. Nor has it one in a method in which the hop is shallow, with a filled level at its start or a counted saddle over the conduction edge or within 0.3 eV of it. Two sites of a cell that give the same values, as where they lead to one form, count once. Each quantity is over the sites that have it in all the methods shown, and a method that lacks over a fifth of its sites isn't shown. Sites are grouped by the metals about the vacant site, the hydroxyl's O or the hydride, and for a level about the O that was taken out.", "film's_making": "The film is modelled by 6 cubic and periodic cells of 154 atoms, with no surface and no hydrogen of their own. They're fully oxidised (Sn at +4, Zn at +2), so no cation dopes them, and they have no carriers. A learned potential cooled each from a melt, at 30 K/ps from 1,900 to 700 K, at no pressure. Its cations began mixed at random, and cells so small can't show whether they would separate. 1 more of this film's cells was dropped for beginning to crystallise. r²SCAN relaxed the cells to zero pressure, though a cube keeps a shear stress, mostly of 1 to 2 GPa, and aged them: it put a vacancy (neutral, and +2) or a proton at each O, or a hydride beside each metal atom, relaxed, undid that and relaxed again, and kept forms that were over 0.04 eV lower with no O–O or metal–metal bond. A wider search can still find lower ones. A sputtered or ALD film isn't made so, and its structure may differ.", "known_errors": {"levels": "A random sample of defects was repeated, across some tens of amorphous oxides of In or Sn with various other cations. At the same structures, 34 r²SCAN levels differed in VASP by 0.03 eV, and 70 formation energies by 0.05 (root mean squares; 2 and 4% of the gap). From each method's conduction edge, 136 levels lay on average 0.53 eV higher in r²SCAN than in the RPA with G₀W₀'s edge, and 0.38 higher in HSE06 (20 and 14% of G₀W₀'s gap). DD-PBE0's and HISS's differed from the RPA's by 2 and 4% of it (root mean squares), though their gaps are 19 and 23% wider. None of those was a one-electron level, or that of a hydroxyl's own search. At 16 sites in ten oxides with other cations than In, Ga and Zn, about 50% more starts were added to r²SCAN's search for a hydroxyl at −1. Fourteen kept their energy within 0.05 eV. One came out 0.09 eV higher, and one 0.74 lower, which lowers its level by about a third of r²SCAN's gap. The following tests are of the same methods in amorphous In–Ga–Zn oxides. At 34 sites r²SCAN's search was repeated with twice the effort and another seed. Of their 60 forms, 49 kept their energy within 0.05 eV. Seven came out lower, by up to 0.4 eV (about 30% of r²SCAN's gap), and four higher, by up to 0.75. Forms in five compositions were relaxed again in cells eight times as large, in r²SCAN at the lower cutoff and with no new search. Some bare vacancies then gave their electrons to the band, and fell by 0.4 to 1.5 eV (30% of r²SCAN's gap or more), so the small cell can hold forms that a film wouldn't. They were all three neutral ones whose filled level lay within 0.3 eV of the conduction edge, three of 13 from there to 0.7, and seven of nine at +1 within 0.6, but none of 13 deeper forms. With electrons kept at the defect, 39 levels moved by 0.05 eV (root mean square; 4% of that gap), and 81 formation energies by 0.06, but 20 others, in which more than five atoms move over 0.5 Å, by 0.18 (15%). Those tests were made before the hydroxyl was searched at −1. With about twice the starts its energy stayed within 0.05 eV at 17 of 24 sites, fell at six, by up to 0.3 eV (about 25% of r²SCAN's gap), and rose at one, by 0.4. A site then also starts from the whole cell's other minima, which lowered about one in eight, by a median of 0.3 eV and up to 1.2. Others may be missed by as much. In cells eight times as large, 20 forms with two electrons trapped beside one H were relaxed again too. Five of the nine whose filled level lay over r²SCAN's conduction edge or within 0.3 eV of it gave them to the band, but none of 11 deeper ones. With their electrons kept, their levels moved by 0.05 eV (root mean square; 3% of r²SCAN's gap). With the hydroxyl, 13 r²SCAN levels differed in VASP by 0.02 eV (2% of the gap), and 11 lay on average 0.57 eV over the RPA's, HSE06's 0.36 over, DD-PBE0's 0.04 under and HISS's 0.06 over (19, 12, 1 and 2% of G₀W₀'s gap). The correction for images puts its whole charge at the H, which by a model of two point charges lowers its level by about 0.02 eV.", "hops": "A random sample of defects was repeated, across some tens of amorphous oxides of In or Sn with various other cations. At the same structures, 55 r²SCAN barriers differed in VASP by 0.04 eV (root mean square; 5% of their mean). Against the RPA at the same structures, 227 barriers differed by 14% of their mean in r²SCAN, 8% in HSE06, 7% in DD-PBE0 and 18% in HISS (root mean squares). On average r²SCAN's were 7% lower, and HISS's 7% higher. The following tests are of the same methods in amorphous In–Ga–Zn oxides, and not in this film. At 34 sites r²SCAN's search was repeated with twice the effort and another seed. Of their 50 lowest barriers, 37 stayed within 0.05 eV. The rest moved by a median of 24%, and three several-fold, mostly as the defect began in another form. At the full cutoff and with opposite finite differences, 12 hops' r²SCAN prefactors moved by 0.08 of a decade (root mean square; 20%), but the harmonic approximation itself wasn't tested. Converged again in cells eight times as large, in r²SCAN at the lower cutoff, 61 barriers moved by 0.10 eV (root mean square; 12% of their mean), and most where the defect rearranges the film widely. Nine more had saddles whose filled level lay over r²SCAN's conduction edge or within 0.3 eV of it, and at least four of those ionised. Even with their electrons kept at the defect, the nine fell by 25% on average (17% in HSE06 at those structures), and two by over 75%. "}, "lab_check": {"levels": "Nothing that this method gives for defects in this film has been checked against measurements. Against six measured amorphous oxides with Sn or Mg, HSE06's gaps were on average 31% too narrow, and HISS's and DD-PBE0's 12 and 15% off (root mean squares). What follows is of the same method in oxides of In, Ga and Zn alone. We found no measured thermodynamic level or formation energy of this defect in an amorphous film, so those and their trends with composition are unchecked. r²SCAN and HSE06 make H a shallow donor in crystalline ZnO, In₂O₃ and β-Ga₂O₃, as H or muonium is observed to be, while DD-PBE0 and HISS put its (+1/−1) level 0.3 eV under β-Ga₂O₃'s conduction edge. In dense amorphous InGaZnO₄ each method makes the lowest H⁺ stabler than the lowest H⁻ up to the conduction edge, in all eight cells, and in HSE06 no neutral atom was stable at any of 58 sites, as measured carriers and muons imply. A hydroxyl beside two trapped electrons, which was searched after that check, is stabler than the cell's lowest H⁺ at the edge in one of them in DD-PBE0 and HISS, and in none in r²SCAN or HSE06. With no bar set, H⁻'s filled level there (at the 50 or so sites where it stood out from the valence band) was on average 27% shallower in HSE06 than a measured state that grows with H but may be OH's, and 3 to 6% deeper in HISS and DD-PBE0. Five of hydrogen's harmonic wavenumbers in crystalline ZnO and In₂O₃ were 5.3% from measured ones in r²SCAN (root mean square, with the stretches' anharmonicity taken out), which just misses our bar of 5%. HSE06's gap of amorphous InGaZnO₄ is 21% under measured ones, and DD-PBE0's and HISS's are 8 to 9% over.", "hops": "Nothing that this method gives for defects in this film has been checked against measurements. Against six measured amorphous oxides with Sn or Mg, HSE06's gaps were on average 31% too narrow, and HISS's and DD-PBE0's 12 and 15% off (root mean squares). What follows is of the same method in oxides of In, Ga and Zn alone. We found no measurement of single hops in a film, or of H⁻'s, so only H⁺'s long-range diffusion was tested. For H⁺ in crystalline In₂O₃, HSE06's diffusivity at 450 °C was 6 times the measured one, within our bar of 30 times, but its activation energy was 44% (0.21 eV) too high, which misses our bar of 25%. In amorphous InGaZnO₄, HSE06's diffusivity (a geometric mean of eight cells) was off from four measured ones by a factor of 12 (from the logarithms' root mean square), within the bar of 30, being about 12 times too low at 100 °C and 19 times too high at 400. Its activation energy was 54% (0.44 eV) over the slope through those four, which misses the bar of 25%, and the other methods' were 46 to 68% over. The search was widened after the first comparison, in which HSE06 had a factor of 14 and 61%. The four are from one study, by way of a later paper's figure, of films rich in H whose ratio we took to be 1:1:1, and don't lie on one line: deuterium's slope up to 200 °C is 0.89 eV, and H's from 300 °C is 1.29. In crystalline ZnO, where we set no bar as measured slopes disagree, HSE06's diffusivity at 300 °C was about 85 times two measured ones, which traps may lower. Models of films' anneals and transistors' drift that were built on like calculations have missed their tests against measurements."}, "density_g/cm³": 5.98, "sites": "18 in 6 cells, each chosen at random, apart from its cell's others", "mean_gap_eV": {"r²SCAN": 1.25, "HSE06": 2.37, "DD-PBE0": 3.26, "HISS": 3.3, "HSE06, relaxed": 2.44}, "sites_that_trap_no_further_electrons_in_r²SCAN,_which_alone_searched_them": 0, "other_sites_by_their_stable_charge_at_the_conduction_edge,_before_any_hop": {"r²SCAN": {"+1": 18}, "HSE06": {"+1": 18}, "DD-PBE0": {"+1": 15, "−1": 3}, "HISS": {"+1": 15, "−1": 3}, "HSE06, relaxed": {"+1": 15}}, "sites_whose_lowest_way_out_found_in_r²SCAN_is_to_ionise,_by_charge": {"−1": 4}, "the level (+1/−1) from the conduction edge, in eV": {"sites": 15, "mean": {"r²SCAN": 0.73, "HSE06": 0.55, "DD-PBE0": 0.18, "HISS": 0.25, "HSE06, relaxed": 0.5}, "standard_deviation": {"r²SCAN": 0.22, "HSE06": 0.21, "DD-PBE0": 0.22, "HISS": 0.21, "HSE06, relaxed": 0.21}, "least": {"r²SCAN": 0.36, "HSE06": 0.17, "DD-PBE0": -0.19, "HISS": -0.12, "HSE06, relaxed": 0.14}, "most": {"r²SCAN": 1.17, "HSE06": 0.99, "DD-PBE0": 0.64, "HISS": 0.73, "HSE06, relaxed": 0.92}, "note": "At 7 of those 15 sites it rests on a form that is shallow in r²SCAN, with a filled level over the conduction edge or within 0.3 eV of it, and half or more of such forms ionised in a larger cell of an In–Ga–Zn oxide."}, "the level (+1/−1) from the conduction edge once each charge has made the most downhill of its lowest few hops, if any, in eV": {"sites": 15, "mean": {"r²SCAN": 0.75, "HSE06": 0.56, "DD-PBE0": 0.2, "HISS": 0.27, "HSE06, relaxed": 0.51}, "standard_deviation": {"r²SCAN": 0.22, "HSE06": 0.21, "DD-PBE0": 0.22, "HISS": 0.21, "HSE06, relaxed": 0.21}, "least": {"r²SCAN": 0.36, "HSE06": 0.17, "DD-PBE0": -0.19, "HISS": -0.12, "HSE06, relaxed": 0.14}, "most": {"r²SCAN": 1.17, "HSE06": 0.99, "DD-PBE0": 0.64, "HISS": 0.73, "HSE06, relaxed": 0.92}, "note": "At 7 of those 15 sites it rests on a form that is shallow in r²SCAN, with a filled level over the conduction edge or within 0.3 eV of it, and half or more of such forms ionised in a larger cell of an In–Ga–Zn oxide."}, "the formation energy at charge +1, in eV": {"sites": 18, "mean": {"r²SCAN": -0.92, "HSE06": -0.76, "DD-PBE0": -0.4, "HISS": -0.45, "HSE06, relaxed": -0.71}, "standard_deviation": {"r²SCAN": 0.2, "HSE06": 0.22, "DD-PBE0": 0.22, "HISS": 0.25, "HSE06, relaxed": 0.22}, "least": {"r²SCAN": -1.33, "HSE06": -1.21, "DD-PBE0": -0.84, "HISS": -0.95, "HSE06, relaxed": -1.16}, "most": {"r²SCAN": -0.6, "HSE06": -0.42, "DD-PBE0": -0.04, "HISS": -0.06, "HSE06, relaxed": -0.38}, "HSE06's_mean_by_the_metals": {"SnZn": "-0.80 at 5 sites", "SnZn2": "-0.70 at 8 sites"}}, "the formation energy at charge −1, in eV": {"sites": 15, "mean": {"r²SCAN": 0.51, "HSE06": 0.3, "DD-PBE0": -0.06, "HISS": 0.02, "HSE06, relaxed": 0.25}, "standard_deviation": {"r²SCAN": 0.37, "HSE06": 0.37, "DD-PBE0": 0.38, "HISS": 0.42, "HSE06, relaxed": 0.37}, "least": {"r²SCAN": -0.05, "HSE06": -0.28, "DD-PBE0": -0.67, "HISS": -0.79, "HSE06, relaxed": -0.32}, "most": {"r²SCAN": 1.22, "HSE06": 1.01, "DD-PBE0": 0.66, "HISS": 0.79, "HSE06, relaxed": 0.9}, "note": "At 7 of those 15 sites it rests on a form that is shallow in r²SCAN, with a filled level over the conduction edge or within 0.3 eV of it, and half or more of such forms ionised in a larger cell of an In–Ga–Zn oxide."}, "the highest filled Kohn–Sham level with over 8% on H, where that is near or over the valence edge, at charge −1, from the conduction edge, in eV": {"sites": 18, "mean": {"HISS": -2.83}, "standard_deviation": {"HISS": 0.32}, "least": {"HISS": -3.27}, "most": {"HISS": -1.88}, "note": "It leaves out any site whose level is buried in the valence band in one of these methods, and so may be too shallow. At 1 of those 18 sites it rests on a form that is shallow in r²SCAN, with a filled level over the conduction edge or within 0.3 eV of it, and half or more of such forms ionised in a larger cell of an In–Ga–Zn oxide."}, "the trapped electrons' Kohn–Sham level, where it's the highest filled one, at charge −1, from the conduction edge, in eV": {"sites": 15, "mean": {"r²SCAN": -0.32, "HSE06": -0.96, "DD-PBE0": -1.76, "HISS": -1.5, "HSE06, relaxed": -1.06}, "standard_deviation": {"r²SCAN": 0.28, "HSE06": 0.36, "DD-PBE0": 0.38, "HISS": 0.43, "HSE06, relaxed": 0.29}, "least": {"r²SCAN": -0.85, "HSE06": -1.59, "DD-PBE0": -2.41, "HISS": -2.25, "HSE06, relaxed": -1.64}, "most": {"r²SCAN": 0.31, "HSE06": -0.11, "DD-PBE0": -0.85, "HISS": -0.44, "HSE06, relaxed": -0.51}, "note": "It leaves out any site whose level is buried in the valence band in one of these methods, and so may be too shallow. At 7 of those 15 sites it rests on a form that is shallow in r²SCAN, with a filled level over the conduction edge or within 0.3 eV of it, and half or more of such forms ionised in a larger cell of an In–Ga–Zn oxide."}, "the level (+1/−1) from the conduction edge with H⁻ alone at −1, in eV": {"sites": 18, "mean": {"r²SCAN": 1.02, "HSE06": 0.88, "DD-PBE0": 0.5, "HISS": 0.53, "HSE06, relaxed": 0.83}, "standard_deviation": {"r²SCAN": 0.24, "HSE06": 0.25, "DD-PBE0": 0.25, "HISS": 0.27, "HSE06, relaxed": 0.25}, "least": {"r²SCAN": 0.55, "HSE06": 0.4, "DD-PBE0": 0.03, "HISS": 0.09, "HSE06, relaxed": 0.35}, "most": {"r²SCAN": 1.53, "HSE06": 1.39, "DD-PBE0": 1.01, "HISS": 1.03, "HSE06, relaxed": 1.34}, "note": "At 1 of those 18 sites it rests on a form that is shallow in r²SCAN, with a filled level over the conduction edge or within 0.3 eV of it, and half or more of such forms ionised in a larger cell of an In–Ga–Zn oxide."}, "the formation energy at charge −1 with H⁻ alone, in eV": {"sites": 18, "mean": {"r²SCAN": 1.12, "HSE06": 0.99, "DD-PBE0": 0.61, "HISS": 0.6, "HSE06, relaxed": 0.94}, "standard_deviation": {"r²SCAN": 0.4, "HSE06": 0.39, "DD-PBE0": 0.39, "HISS": 0.4, "HSE06, relaxed": 0.39}, "least": {"r²SCAN": 0.42, "HSE06": 0.38, "DD-PBE0": 0.01, "HISS": -0.05, "HSE06, relaxed": 0.32}, "most": {"r²SCAN": 1.94, "HSE06": 1.8, "DD-PBE0": 1.41, "HISS": 1.4, "HSE06, relaxed": 1.75}, "HSE06's_mean_by_the_metals": {"SnZn": "1.19 at 5 sites", "Zn2": "0.86 at 8 sites", "Zn3": "1.01 at 4 sites"}, "note": "At 1 of those 18 sites it rests on a form that is shallow in r²SCAN, with a filled level over the conduction edge or within 0.3 eV of it, and half or more of such forms ionised in a larger cell of an In–Ga–Zn oxide."}, "the energy at charge −1 of the hydroxyl beside trapped electrons, over H⁻'s, in eV": {"sites": 15, "mean": {"r²SCAN": -0.61, "HSE06": -0.69, "DD-PBE0": -0.68, "HISS": -0.58, "HSE06, relaxed": -0.7}, "standard_deviation": {"r²SCAN": 0.32, "HSE06": 0.35, "DD-PBE0": 0.35, "HISS": 0.41, "HSE06, relaxed": 0.34}, "least": {"r²SCAN": -1.12, "HSE06": -1.38, "DD-PBE0": -1.39, "HISS": -1.53, "HSE06, relaxed": -1.38}, "most": {"r²SCAN": 0.05, "HSE06": -0.04, "DD-PBE0": -0.02, "HISS": 0.13, "HSE06, relaxed": -0.05}, "note": "At 7 of those 15 sites it rests on a form that is shallow in r²SCAN, with a filled level over the conduction edge or within 0.3 eV of it, and half or more of such forms ionised in a larger cell of an In–Ga–Zn oxide."}, "the barrier of the lowest hop found at charge −1 (H moves among the metals), in eV": {"sites": 15, "mean": {"r²SCAN": 0.94, "HSE06": 0.97, "DD-PBE0": 0.98, "HISS": 1.07, "HSE06, relaxed": 0.97}, "standard_deviation": {"r²SCAN": 0.36, "HSE06": 0.38, "DD-PBE0": 0.38, "HISS": 0.43, "HSE06, relaxed": 0.38}, "least": {"r²SCAN": 0.4, "HSE06": 0.36, "DD-PBE0": 0.35, "HISS": 0.35, "HSE06, relaxed": 0.36}, "most": {"r²SCAN": 1.65, "HSE06": 1.61, "DD-PBE0": 1.63, "HISS": 1.86, "HSE06, relaxed": 1.6}, "HSE06's_mean_by_the_metals": {"SnZn": "0.97 at 5 sites", "Zn2": "0.91 at 8 sites"}, "note": "In r²SCAN the defect would probably ionise first at 3 of them."}, "log10 of the rate per second of the lowest hop found at charge −1 (H moves among the metals), at 100 °C": {"sites": 15, "mean": {"r²SCAN": 0.8, "HSE06": 0.4, "DD-PBE0": 0.3, "HISS": -1.0, "HSE06, relaxed": 0.4}, "standard_deviation": {"r²SCAN": 5.2, "HSE06": 5.3, "DD-PBE0": 5.3, "HISS": 5.6, "HSE06, relaxed": 5.3}}, "log10 of the rate per second of the lowest hop found at charge −1 (H moves among the metals), at 250 °C": {"sites": 15, "mean": {"r²SCAN": 4.3, "HSE06": 4.0, "DD-PBE0": 3.9, "HISS": 3.0, "HSE06, relaxed": 4.0}, "standard_deviation": {"r²SCAN": 3.8, "HSE06": 3.8, "DD-PBE0": 3.8, "HISS": 4.0, "HSE06, relaxed": 3.8}}, "log10 of the rate per second of the lowest hop found at charge −1 (H moves among the metals), at 400 °C": {"sites": 15, "mean": {"r²SCAN": 6.3, "HSE06": 6.0, "DD-PBE0": 6.0, "HISS": 5.3, "HSE06, relaxed": 6.0}, "standard_deviation": {"r²SCAN": 3.0, "HSE06": 3.0, "DD-PBE0": 3.0, "HISS": 3.1, "HSE06, relaxed": 3.1}}, "the barrier of the lowest hop found at charge +1 (the proton moves to another O), in eV": {"sites": 17, "mean": {"r²SCAN": 0.58, "HSE06": 0.62, "DD-PBE0": 0.63, "HISS": 0.69, "HSE06, relaxed": 0.62}, "standard_deviation": {"r²SCAN": 0.25, "HSE06": 0.3, "DD-PBE0": 0.31, "HISS": 0.37, "HSE06, relaxed": 0.3}, "least": {"r²SCAN": 0.27, "HSE06": 0.2, "DD-PBE0": 0.19, "HISS": 0.13, "HSE06, relaxed": 0.19}, "most": {"r²SCAN": 0.96, "HSE06": 1.18, "DD-PBE0": 1.21, "HISS": 1.41, "HSE06, relaxed": 1.18}, "HSE06's_mean_by_the_metals": {"SnZn": "0.76 at 5 sites", "SnZn2": "0.59 at 8 sites"}}, "log10 of the rate per second of the lowest hop found at charge +1 (the proton moves to another O), at 100 °C": {"sites": 17, "mean": {"r²SCAN": 6.4, "HSE06": 5.8, "DD-PBE0": 5.7, "HISS": 4.8, "HSE06, relaxed": 5.9}, "standard_deviation": {"r²SCAN": 3.1, "HSE06": 3.6, "DD-PBE0": 3.7, "HISS": 4.3, "HSE06, relaxed": 3.6}}, "log10 of the rate per second of the lowest hop found at charge +1 (the proton moves to another O), at 250 °C": {"sites": 17, "mean": {"r²SCAN": 8.3, "HSE06": 7.9, "DD-PBE0": 7.8, "HISS": 7.1, "HSE06, relaxed": 7.9}, "standard_deviation": {"r²SCAN": 2.2, "HSE06": 2.5, "DD-PBE0": 2.5, "HISS": 3.0, "HSE06, relaxed": 2.5}}, "log10 of the rate per second of the lowest hop found at charge +1 (the proton moves to another O), at 400 °C": {"sites": 17, "mean": {"r²SCAN": 9.3, "HSE06": 9.1, "DD-PBE0": 9.0, "HISS": 8.5, "HSE06, relaxed": 9.1}, "standard_deviation": {"r²SCAN": 1.6, "HSE06": 1.9, "DD-PBE0": 1.9, "HISS": 2.2, "HSE06, relaxed": 1.9}, "note": "At 1 of the 18 sites the hop is too fast for the theory in some method, and the mean takes its formula's rate all the same, up to kT/h."}, "the barrier of the lowest hop found at charge −1 (from H on metal to a hydroxyl), in eV": {"sites": 6, "mean": {"r²SCAN": 0.81, "HSE06": 0.86, "DD-PBE0": 0.9, "HISS": 1.08, "HSE06, relaxed": 0.86}, "standard_deviation": {"r²SCAN": 0.23, "HSE06": 0.25, "DD-PBE0": 0.25, "HISS": 0.3, "HSE06, relaxed": 0.25}, "least": {"r²SCAN": 0.57, "HSE06": 0.55, "DD-PBE0": 0.57, "HISS": 0.67, "HSE06, relaxed": 0.56}, "most": {"r²SCAN": 1.08, "HSE06": 1.19, "DD-PBE0": 1.23, "HISS": 1.56, "HSE06, relaxed": 1.18}, "note": "In r²SCAN the defect would probably ionise first at 1 of them."}, "log10 of the rate per second of the lowest hop found at charge −1 (from H on metal to a hydroxyl), at 100 °C": {"sites": 6, "mean": {"r²SCAN": 3.7, "HSE06": 3.1, "DD-PBE0": 2.6, "HISS": 0.2, "HSE06, relaxed": 3.1}, "standard_deviation": {"r²SCAN": 3.3, "HSE06": 3.4, "DD-PBE0": 3.4, "HISS": 3.9, "HSE06, relaxed": 3.4}}, "log10 of the rate per second of the lowest hop found at charge −1 (from H on metal to a hydroxyl), at 250 °C": {"sites": 6, "mean": {"r²SCAN": 6.5, "HSE06": 6.0, "DD-PBE0": 5.7, "HISS": 4.0, "HSE06, relaxed": 6.1}, "standard_deviation": {"r²SCAN": 2.3, "HSE06": 2.5, "DD-PBE0": 2.5, "HISS": 2.8, "HSE06, relaxed": 2.5}}, "log10 of the rate per second of the lowest hop found at charge −1 (from H on metal to a hydroxyl), at 400 °C": {"sites": 6, "mean": {"r²SCAN": 8.1, "HSE06": 7.7, "DD-PBE0": 7.5, "HISS": 6.1, "HSE06, relaxed": 7.7}, "standard_deviation": {"r²SCAN": 1.8, "HSE06": 2.0, "DD-PBE0": 2.0, "HISS": 2.2, "HSE06, relaxed": 1.9}}}